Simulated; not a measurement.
{"formula": "Gd3BiO4I4", "space_group": "Amm2", "property": "relaxed structure and formation energy", "method": {"name": "r²SCAN+rVV10", "program": "dft", "known_error": "On layered crystals in our tests, it missed measured formation enthalpies by 0.08 eV per atom and volumes by 1.9% on average. Its competing phases and elements may have used any of our builds. Put on one zero, their energies agreed within 0.13 meV per atom in nine of ten, but about one magnetic run in fifty ended in another state."}, "notes": ["A learned potential took the relaxation's first steps, and DFT finished it. No distortion of lower symmetry was looked for, except any that an order of spins or orbitals brings, so the crystal may be unstable against one.", "The values with spin–orbit coupling rest on a further run, with no atom moved and the spins started along c. All the others leave it out. In our tests on four compounds of Pb, formation energies lay 0.12 eV per atom below measured enthalpies on average without the coupling, and 0.03 below with it.", "The hull is built from a list of measured and predicted phases of these elements, in the same method. Most of those were relaxed by a learned potential and then loosely by DFT, which in a few left the potential's cell as it was.", "Without spin–orbit coupling, which lowers free atoms of Tl, Pb, Bi and Po, the cohesive energy is too high.", "A label such as Gd1 counts that element's sites, in the structure's order.", "Our list of phases has no other structure of this formula, so none was compared.", "Its gap is called direct or indirect in the zone of the magnetic cell, which is twice as large as the crystal's primitive cell and folds its bands.", "Without spin–orbit coupling, a wide gap in r²SCAN+rVV10 of an oxide of Bi is typically within about 10% of the measured edge of absorption.", "With spin–orbit coupling a gap in r²SCAN+rVV10 is usually too narrow, so it needn't be nearer the real one than the gap without.", "r²SCAN+rVV10 can choose the wrong magnetic order, or give one to a crystal that really has none."], "caution": "Some of these results are doubtful; see the notes after them.", "values": {"formation_energy_eV_per_atom": -2.519, "energy_above_hull_meV_per_atom": 5, "cohesive_energy_eV_per_atom": 5.24, "band_gap_eV": 3.27, "gap_is_direct": false, "least_direct_gap_eV": 3.36, "density_g_per_cm3": 7.17, "volume_Å3_per_atom": 24.16, "magnetic_order": "antiferromagnetic", "kind_of_order_is_decided_in_this_method": false, "net_moment_μB_per_formula_unit": 0.0, "formation_energy_with_spin_orbit_eV_per_atom": -2.473, "band_gap_with_spin_orbit_eV": 2.43, "dimensions_of_bonding": 2, "is_polar": true, "nearest_neighbours_Å": {"Gd–O": 2.27, "Bi–O": 2.3, "Gd–I": 3.33}, "neighbours": {"Gd1 and Gd2": "4 O at 2.27 to 2.31 Å and 4 I at 3.33 to 3.37 Å [GdO₄I₄ square antiprism; 1 more I at 4.15 to 4.16 Å]", "Bi": "4 O (2 at 2.30 and 2 at 2.31 Å) and 4 I at 3.41 Å", "O1": "4 Gd (2 at 2.27 and 2 at 2.30 Å)", "O2": "2 Gd at 2.30 Å and 2 Bi at 2.31 Å", "O3": "3 Gd (2 at 2.28 and 1 at 2.31 Å) and 1 Bi at 2.30 Å", "I1 and I2": "4 Gd at 3.36 to 3.37 Å", "I3": "2 Gd at 3.33 Å and 2 Bi at 3.41 Å"}, "shortest_distances_of_other_pairs_Å": {"Gd–Gd": 3.61, "Gd–Bi": 3.64, "Bi–Bi": 3.97}, "lowest_mixture_of_other_formulas": [{"formula": "GdOI", "space_group": "P4/nmm", "share_of_atoms": 0.667, "formation_energy_eV_per_atom": -2.996, "structure_is_by_analogy": true}, {"formula": "GdBi2O4I", "space_group": "P4/mmm", "share_of_atoms": 0.222, "formation_energy_eV_per_atom": -2.115, "structure_is_from": "the Materials Project"}, {"formula": "BiI3", "space_group": "R-3", "share_of_atoms": 0.111, "formation_energy_eV_per_atom": -0.513, "structure_is_from": "the Materials Project"}], "energy_above_that_mixture_meV_per_atom": 5}, "structure": {"cell": {"a": 3.966, "b": 7.95, "c": 18.392}, "sites": [["Gd", "2a", 0, 0, 0], ["Gd", "4e", 0.5, 0.2484, 0.1241], ["Bi", "2a", 0, 0, 0.4988], ["O", "2b", 0.5, 0, 0.063], ["O", "2b", 0.5, 0, 0.5629], ["O", "4d", 0, 0.2482, 0.5627], ["I", "2a", 0, 0, 0.2254], ["I", "2a", 0, 0, 0.7244], ["I", "4e", 0.5, 0.2404, 0.8978]], "relaxed_in": "r²SCAN+rVV10", "before_relaxation": {"source": "a calculated one, made by putting other elements into a structure from the Materials Project or the Crystallography Open Database and relaxing it with the learned potential PET-OMat", "space_group": "Amm2", "cell": {"a": 3.998, "b": 8.043, "c": 19.57}, "sites": [["Gd", "2a", 0, 0, 0], ["Gd", "4e", 0.5, 0.2485, 0.1168], ["Bi", "2a", 0, 0, 0.4978], ["O", "2b", 0.5, 0, 0.0594], ["O", "2b", 0.5, 0, 0.5598], ["O", "4d", 0, 0.2499, 0.5592], ["I", "2a", 0, 0, 0.2145], ["I", "2a", 0, 0, 0.7135], ["I", "4e", 0.5, 0.2412, 0.902]]}}, "notes_on_the_results": {"notes": ["Through its 4 O and 4 I, Gd1 shares faces with 2 Gd and 2 Bi, edges with 4 Gd, and corners with 4 Bi. Through its 4 O and 4 I, Gd2 shares faces with 4 Gd, edges with 2 Gd and 2 Bi, and corners with 4 Gd. Through its 4 O and 4 I, Bi shares faces with 2 Gd and 2 Bi, edges with 4 Gd, and corners with 4 Gd.", "The strongest bonds, judged by their lengths, form layers, and the shortest contact between those is I–I at 4.21 Å.", "The formation energy is relative to ferromagnetic hcp Gd, rhombohedral Bi, O₂ molecules and solid I₂.", "The magnetic order is undecided, since the lowest states are too close to rank with confidence.", "The gap depends on the order: in r²SCAN+rVV10 and on the same k-points, another state, with a net moment of 7.0 μB per formula unit, has a gap that is 0.07 eV narrower.", "Its band edges weren't searched for again with spin–orbit coupling, so its gap with that may be too wide."]}, "run_times": {"relaxation_and_ground_state": ["r²SCAN+rVV10 single point, 8 runs (spin-polarised): from 10 s (12 atoms, 32 k-points, light settings) to 33 s (24 atoms, 16 k-points, light settings) on 4 vCPUs, summing to 3.0 min.", "r²SCAN+rVV10 single point, 6 runs (24 atoms, spin-polarised, light settings): from 8 s (24 k-points) to 23 s (32 k-points) on 16 vCPUs, summing to 76 s.", "r²SCAN+rVV10 relaxation, 4 runs (spin-polarised): from 13 s (12 atoms, 32 k-points, 7 steps) to 49 s (12 atoms, 120 k-points, 4 steps) on 16 vCPUs, summing to 1.7 min.", "r²SCAN+rVV10 single point with band energies, 3 runs (24 atoms, spin-polarised): from 11 s (15 k-points, bands at 12 k-points) to 66 s (60 k-points, bands at 50 k-points) on 16 vCPUs (AMD EPYC), summing to 2.0 min.", "r²SCAN+rVV10+SOC single point with band energies (24 atoms, 15 k-points, bands at 12 k-points): 31 s on 16 vCPUs (AMD EPYC).", "Together these used 1.7 vCPU-hours."]}}